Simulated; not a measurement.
{"series": "the O vacancy in a stack of amorphous ZrO₂ on amorphous SiO₂, by its depth at interface 2, amorphous ZrO₂ over amorphous SiO₂", "what_changes": "its depth, and with it the local bonds and strain, and the potential of any built-in field, which in a glass is an accident of this small cell", "about": "These values are gathered from the members' own records, and the series may have further members that aren't given here. A pair of members is compared in the methods that have both. The methods disagree on it if two put it in opposite orders, each by more than any stated margin, and it's otherwise too close to tell if one is within that margin. Signs are counted likewise. A percentage is null where the mean size is within the margin. Agreement between methods doesn't show that they're right.", "quantities": [{"quantity": "the level +2/+1, in eV over the valence edge of amorphous ZrO₂", "methods_and_checks": ["Plane-wave PAW DFT, with waves that fade out about a cutoff of 510 eV and end at 561, the one k-point (¼, ¼, ¼) and 0.01 eV of Gaussian smearing. The meta-GGA r²SCAN and the screened hybrid HSE06 each relaxed all the atoms, at a fixed lattice. Each cell is a periodic stack of 200 to 350 atoms or so, and a charge's images are corrected for in a model of layered dielectrics. Each charge has the lowest form that a search found near that site with the charge kept at the defect. Where a level lies outside the stack's gap, one of its charges is only metastable, and may lie several eV over a form that gives its carrier to the bands. A layer's band edges are calculated apart, in the same functional on a k-mesh, and lined up by the potential at its inner atoms. They are the bulk material's, and lack a thin layer's confinement, though a monolayer's are those of the lone sheet. A crystal's have r²SCAN's shift from spin–orbit coupling, which nothing else has, and a glass's lie in the tails of its bands. Against 10 measured levels of dangling bonds at Si and SiC under SiO₂, HSE06 was 0.58 eV off on average (28% of the gap). That failed our check, as it did no better between like cases than predicting no change. On Si its +1/0 levels were on average 0.31 eV too low (28%), and its 0/−1 levels 0.13 eV too high (12%). On SiC those of a C adatom over a second-layer C, which may not be the measured centre, were 2.01 eV too high (62%). Against 46 measured levels of main-group defects in bulk crystals, placed in the middle of such stacks' channels, HSE06 gave a value for 43, and was 0.13 eV off on average (7% of the gap). That missed our marks, but beat predicting no change between like cases. Against 24 measured levels of transition metals placed likewise, HSE06 was 0.18 eV off on average (13% of the gap). That passed our check. Against 9 measured levels in insulators, which are less surely assigned, HSE06 gave a value for 7, and was 0.54 eV off on average (8% of the insulator's calculated gap), mostly too low. That missed our marks, but beat predicting no change between like cases. Against 36 measured valence offsets at insulators, HSE06 was 0.73 eV off on average (36% of their size), mostly too low. That missed our marks, but beat predicting no change between like cases. HSE06's isotropic hyperfine couplings were a median of 22% from 9 measured ones. That missed our marks, but beat predicting no change between like cases. No vacancy was annealed. An ionic glass can close up around an ionised one, so charge +2 may reach lower forms, which would raise its levels. In two bulk cells of amorphous IGZO, anneals gained 0.5 to 0.9 eV, though much of that may have been the glass's own ageing."], "members": [{"member": "5.6 Å into the amorphous SiO₂ from interface 2, amorphous ZrO₂ over amorphous SiO₂ (at O172, which was bonded to two Si)", "note": "In HSE06 these two charges are never the lowest together. In HSE06 these atoms have left their sites in the clean stack, by up to 1.9 Å: in charge +2 and +1, O76 and O209. The energies and levels of such a charge include that rearrangement. In HSE06's charge +2 and +1 the stack has rebonded well beyond the defect, and an atom over 5 Å away has moved by over 1 Å. Its energy and levels include that rearrangement. A cell of twice the area moves HSE06's energy of charge +2 by +0.28 eV, so the values aren't converged to better than that. In a cell of twice the area, charge +2 relaxed to other bonds, which is part of its change there."}, {"member": "4.1 Å into the amorphous SiO₂ from interface 2, amorphous ZrO₂ over amorphous SiO₂ (at O159, which was bonded to two Si)", "note": "In HSE06 these two charges are never the lowest together. A cell of twice the area moves HSE06's energy of charge +2 by -0.23 eV, so the values aren't converged to better than that.", "HSE06": 3.08, "HISS": 3.65, "TASK": 2.6, "r²SCAN": 2.25}, {"member": "2.7 Å into the amorphous SiO₂ from interface 2, amorphous ZrO₂ over amorphous SiO₂ (at O42, which was bonded to two Si)", "note": "In HSE06 these two charges are never the lowest together. In HSE06's charge +2 and +1 the atoms that have moved or rebonded reach nearly or right across the cell, so that form may need its own periodic images. ", "HSE06": 3.58, "HISS": 4.1, "TASK": 2.77, "r²SCAN": 2.66}, {"member": "1.4 Å into the amorphous SiO₂ from interface 2, amorphous ZrO₂ over amorphous SiO₂ (at O62, which was bonded to two Si and one Zr)", "note": "In HSE06 these two charges are never the lowest together. In a cell of twice the area, charge −1 relaxed to other bonds, which is part of its change there.", "HSE06": 4.19, "HISS": 4.82, "TASK": 3.45, "r²SCAN": 3.32}, {"member": "0.3 Å into the amorphous SiO₂ from interface 2, amorphous ZrO₂ over amorphous SiO₂ (at O85, which was bonded to two Zr and one Si)", "note": "In HSE06 these two charges are never the lowest together. In HSE06's charge +2 the stack has rebonded well beyond the defect, and an atom over 5 Å away has moved by over 1 Å. Its energy and levels include that rearrangement.", "HSE06": 5.28, "HISS": 5.9, "TASK": 5.07, "r²SCAN": 4.52}, {"member": "0.6 Å into the amorphous ZrO₂ from interface 2, amorphous ZrO₂ over amorphous SiO₂ (at O223, which was bonded to two Zr and one Si)", "note": "In HSE06 these two charges are never the lowest together. In HSE06's charge +2 every held start rebonded, so that the defect left the site at which it was made, or spread into the glass. A level to a charge that stayed includes that rearrangement, which needn't be undone when the carrier returns. In r²SCAN charge +1 lies 1.72 eV lower, by its relaxation alone, once the defect has moved to a site nearby, which isn't counted here. In HSE06 these atoms have left their sites in the clean stack, by up to 2.3 Å: in charge 0, −1 and −2, Zr27. The energies and levels of such a charge include that rearrangement. In charge 0, −1 and −2 the atoms ended in different forms in HSE06 and r²SCAN, so part of their difference is one of structure. A cell of twice the area moves HSE06's energy of charge −1 by -0.16 eV, so the values aren't converged to better than that.", "HSE06": 6.16, "HISS": 6.82, "TASK": 6.04, "r²SCAN": 5.47}, {"member": "1.3 Å into the amorphous ZrO₂ from interface 2, amorphous ZrO₂ over amorphous SiO₂ (at O115, which was bonded to three Zr)", "note": "In HSE06 these two charges are never the lowest together. In HSE06's charge +2 every held start rebonded, so that the defect left the site at which it was made, or spread into the glass. A level to a charge that stayed includes that rearrangement, which needn't be undone when the carrier returns. In r²SCAN charge +2 lies 1.49 eV lower, by its relaxation alone, once the defect has moved to a site nearby, which isn't counted here. In charge +2 the atoms ended in different forms in HSE06 and r²SCAN, so part of their difference is one of structure.", "HSE06": 5.4, "HISS": 6.07, "TASK": 4.88, "r²SCAN": 2.92}, {"member": "2.0 Å into the amorphous ZrO₂ from interface 2, amorphous ZrO₂ over amorphous SiO₂ (at O183, which was bonded to three Zr)", "note": "In HSE06 these two charges are never the lowest together. In a cell of twice the area, charge +1 relaxed to other bonds, which is part of its change there.", "HSE06": 5.01, "HISS": 5.63, "TASK": 4.56, "r²SCAN": 4.07}, {"member": "3.0 Å into the amorphous ZrO₂ from interface 2, amorphous ZrO₂ over amorphous SiO₂ (at O89, which was bonded to four Zr)", "note": "In HSE06 these two charges are never the lowest together.", "HSE06": 5.25, "HISS": 5.9, "TASK": 4.69, "r²SCAN": 4.29}, {"member": "4.0 Å into the amorphous ZrO₂ from interface 2, amorphous ZrO₂ over amorphous SiO₂ (at O103, which was bonded to three Zr)", "note": "In r²SCAN charge +2 lies 3.12 eV lower, by its relaxation alone, once the defect has moved to a site nearby, which isn't counted here. ", "HSE06": 2.99, "HISS": 3.51, "TASK": 2.51, "r²SCAN": 2.15}, {"member": "4.7 Å into the amorphous ZrO₂ from interface 2, amorphous ZrO₂ over amorphous SiO₂ (at O186, which was bonded to two Zr)", "note": "In HSE06 these two charges are never the lowest together. In HSE06's charge +2 the stack has rebonded well beyond the defect, and an atom over 5 Å away has moved by over 1 Å. Its energy and levels include that rearrangement. In HSE06's charge +2 the atoms that have moved or rebonded reach nearly or right across the cell, so that form may need its own periodic images. In HSE06 the far atoms' potential fits the model of charge +2 poorly, so its correction is less sure.", "HSE06": 4.55, "HISS": 5.1, "TASK": 4.28, "r²SCAN": 3.86}, {"member": "5.7 Å into the amorphous ZrO₂ from interface 2, amorphous ZrO₂ over amorphous SiO₂ (at O108, which was bonded to three Zr)", "HSE06": 3.39, "HISS": 3.87, "TASK": 3.07, "r²SCAN": 2.76}]}, {"quantity": "the level +2/0, in eV over the valence edge of amorphous ZrO₂", "methods_and_checks": ["Plane-wave PAW DFT, with waves that fade out about a cutoff of 510 eV and end at 561, the one k-point (¼, ¼, ¼) and 0.01 eV of Gaussian smearing. The meta-GGA r²SCAN and the screened hybrid HSE06 each relaxed all the atoms, at a fixed lattice. Each cell is a periodic stack of 200 to 350 atoms or so, and a charge's images are corrected for in a model of layered dielectrics. Each charge has the lowest form that a search found near that site with the charge kept at the defect. Where a level lies outside the stack's gap, one of its charges is only metastable, and may lie several eV over a form that gives its carrier to the bands. A layer's band edges are calculated apart, in the same functional on a k-mesh, and lined up by the potential at its inner atoms. They are the bulk material's, and lack a thin layer's confinement, though a monolayer's are those of the lone sheet. A crystal's have r²SCAN's shift from spin–orbit coupling, which nothing else has, and a glass's lie in the tails of its bands. Against 10 measured levels of dangling bonds at Si and SiC under SiO₂, HSE06 was 0.58 eV off on average (28% of the gap). That failed our check, as it did no better between like cases than predicting no change. On Si its +1/0 levels were on average 0.31 eV too low (28%), and its 0/−1 levels 0.13 eV too high (12%). On SiC those of a C adatom over a second-layer C, which may not be the measured centre, were 2.01 eV too high (62%). Against 46 measured levels of main-group defects in bulk crystals, placed in the middle of such stacks' channels, HSE06 gave a value for 43, and was 0.13 eV off on average (7% of the gap). That missed our marks, but beat predicting no change between like cases. Against 24 measured levels of transition metals placed likewise, HSE06 was 0.18 eV off on average (13% of the gap). That passed our check. Against 9 measured levels in insulators, which are less surely assigned, HSE06 gave a value for 7, and was 0.54 eV off on average (8% of the insulator's calculated gap), mostly too low. That missed our marks, but beat predicting no change between like cases. Against 36 measured valence offsets at insulators, HSE06 was 0.73 eV off on average (36% of their size), mostly too low. That missed our marks, but beat predicting no change between like cases. HSE06's isotropic hyperfine couplings were a median of 22% from 9 measured ones. That missed our marks, but beat predicting no change between like cases. No vacancy was annealed. An ionic glass can close up around an ionised one, so charge +2 may reach lower forms, which would raise its levels. In two bulk cells of amorphous IGZO, anneals gained 0.5 to 0.9 eV, though much of that may have been the glass's own ageing."], "members": [{"member": "5.6 Å into the amorphous SiO₂ from interface 2, amorphous ZrO₂ over amorphous SiO₂ (at O172, which was bonded to two Si)", "note": "In HSE06 these atoms have left their sites in the clean stack, by up to 1.9 Å: in charge +2 and +1, O76 and O209. The energies and levels of such a charge include that rearrangement. In HSE06's charge +2 and +1 the stack has rebonded well beyond the defect, and an atom over 5 Å away has moved by over 1 Å. Its energy and levels include that rearrangement. A cell of twice the area moves HSE06's energy of charge +2 by +0.28 eV, so the values aren't converged to better than that. In a cell of twice the area, charge +2 relaxed to other bonds, which is part of its change there.", "HSE06": 2.6, "HISS": 3.16, "TASK": 2.38, "r²SCAN": 1.86}, {"member": "4.1 Å into the amorphous SiO₂ from interface 2, amorphous ZrO₂ over amorphous SiO₂ (at O159, which was bonded to two Si)", "note": "A cell of twice the area moves HSE06's energy of charge +2 by -0.23 eV, so the values aren't converged to better than that.", "HSE06": 2.19, "HISS": 2.73, "TASK": 1.87, "r²SCAN": 1.44}, {"member": "2.7 Å into the amorphous SiO₂ from interface 2, amorphous ZrO₂ over amorphous SiO₂ (at O42, which was bonded to two Si)", "note": "In HSE06's charge +2 and +1 the atoms that have moved or rebonded reach nearly or right across the cell, so that form may need its own periodic images. ", "HSE06": 2.98, "HISS": 3.57, "TASK": 2.15, "r²SCAN": 2.16}, {"member": "1.4 Å into the amorphous SiO₂ from interface 2, amorphous ZrO₂ over amorphous SiO₂ (at O62, which was bonded to two Si and one Zr)", "note": "In a cell of twice the area, charge −1 relaxed to other bonds, which is part of its change there.", "HSE06": 3.64, "HISS": 4.28, "TASK": 3.12, "r²SCAN": 2.85}, {"member": "0.3 Å into the amorphous SiO₂ from interface 2, amorphous ZrO₂ over amorphous SiO₂ (at O85, which was bonded to two Zr and one Si)", "note": "In HSE06's charge +2 the stack has rebonded well beyond the defect, and an atom over 5 Å away has moved by over 1 Å. Its energy and levels include that rearrangement.", "HSE06": 4.19, "HISS": 4.83, "TASK": 3.9, "r²SCAN": 3.47}, {"member": "0.6 Å into the amorphous ZrO₂ from interface 2, amorphous ZrO₂ over amorphous SiO₂ (at O223, which was bonded to two Zr and one Si)", "note": "In HSE06's charge +2 every held start rebonded, so that the defect left the site at which it was made, or spread into the glass. A level to a charge that stayed includes that rearrangement, which needn't be undone when the carrier returns. In r²SCAN charge +1 lies 1.72 eV lower, by its relaxation alone, once the defect has moved to a site nearby, which isn't counted here. In HSE06 these atoms have left their sites in the clean stack, by up to 2.3 Å: in charge 0, −1 and −2, Zr27. The energies and levels of such a charge include that rearrangement. In charge 0, −1 and −2 the atoms ended in different forms in HSE06 and r²SCAN, so part of their difference is one of structure. A cell of twice the area moves HSE06's energy of charge −1 by -0.16 eV, so the values aren't converged to better than that.", "HSE06": 4.37, "HISS": 5.0, "TASK": 4.16, "r²SCAN": 3.67}, {"member": "1.3 Å into the amorphous ZrO₂ from interface 2, amorphous ZrO₂ over amorphous SiO₂ (at O115, which was bonded to three Zr)", "note": "In HSE06's charge +2 every held start rebonded, so that the defect left the site at which it was made, or spread into the glass. A level to a charge that stayed includes that rearrangement, which needn't be undone when the carrier returns. In r²SCAN charge +2 lies 1.49 eV lower, by its relaxation alone, once the defect has moved to a site nearby, which isn't counted here. In charge +2 the atoms ended in different forms in HSE06 and r²SCAN, so part of their difference is one of structure.", "HSE06": 4.6, "HISS": 5.26, "TASK": 4.06, "r²SCAN": 2.99}, {"member": "2.0 Å into the amorphous ZrO₂ from interface 2, amorphous ZrO₂ over amorphous SiO₂ (at O183, which was bonded to three Zr)", "note": "In a cell of twice the area, charge +1 relaxed to other bonds, which is part of its change there.", "HSE06": 4.77, "HISS": 5.43, "TASK": 4.33, "r²SCAN": 3.9}, {"member": "3.0 Å into the amorphous ZrO₂ from interface 2, amorphous ZrO₂ over amorphous SiO₂ (at O89, which was bonded to four Zr)", "HSE06": 4.82, "HISS": 5.49, "TASK": 4.35, "r²SCAN": 3.94}, {"member": "4.7 Å into the amorphous ZrO₂ from interface 2, amorphous ZrO₂ over amorphous SiO₂ (at O186, which was bonded to two Zr)", "note": "In HSE06's charge +2 the stack has rebonded well beyond the defect, and an atom over 5 Å away has moved by over 1 Å. Its energy and levels include that rearrangement. In HSE06's charge +2 the atoms that have moved or rebonded reach nearly or right across the cell, so that form may need its own periodic images. In HSE06 the far atoms' potential fits the model of charge +2 poorly, so its correction is less sure.", "HSE06": 4.42, "HISS": 5.01, "TASK": 4.15, "r²SCAN": 3.69}], "agreement": {"margin": 0.05, "HISS against HSE06": {"on_each_member's_sign": {"agree": 10, "disagree": 0}, "on_each_pair's_order": {"agree": 43, "disagree": 0, "too_close_to_tell": 2}, "mean_difference": 0.618, "mean_absolute_difference_as_percent_of_the_mean_size": 16.0, "mean_absolute_difference_in_changes_between_members_as_percent_of_their_mean_size": 4.8}, "TASK against HSE06": {"on_each_member's_sign": {"agree": 10, "disagree": 0}, "on_each_pair's_order": {"agree": 40, "disagree": 3, "too_close_to_tell": 2}, "mean_difference": -0.411, "mean_absolute_difference_as_percent_of_the_mean_size": 10.7, "mean_absolute_difference_in_changes_between_members_as_percent_of_their_mean_size": 19.7}, "r²SCAN against HSE06": {"on_each_member's_sign": {"agree": 10, "disagree": 0}, "on_each_pair's_order": {"agree": 40, "disagree": 3, "too_close_to_tell": 2}, "mean_difference": -0.861, "mean_absolute_difference_as_percent_of_the_mean_size": 22.3, "mean_absolute_difference_in_changes_between_members_as_percent_of_their_mean_size": 20.8}}}, {"quantity": "the level +1/0, in eV over the valence edge of amorphous ZrO₂", "methods_and_checks": ["Plane-wave PAW DFT, with waves that fade out about a cutoff of 510 eV and end at 561, the one k-point (¼, ¼, ¼) and 0.01 eV of Gaussian smearing. The meta-GGA r²SCAN and the screened hybrid HSE06 each relaxed all the atoms, at a fixed lattice. Each cell is a periodic stack of 200 to 350 atoms or so, and a charge's images are corrected for in a model of layered dielectrics. Each charge has the lowest form that a search found near that site with the charge kept at the defect. Where a level lies outside the stack's gap, one of its charges is only metastable, and may lie several eV over a form that gives its carrier to the bands. A layer's band edges are calculated apart, in the same functional on a k-mesh, and lined up by the potential at its inner atoms. They are the bulk material's, and lack a thin layer's confinement, though a monolayer's are those of the lone sheet. A crystal's have r²SCAN's shift from spin–orbit coupling, which nothing else has, and a glass's lie in the tails of its bands. Against 10 measured levels of dangling bonds at Si and SiC under SiO₂, HSE06 was 0.58 eV off on average (28% of the gap). That failed our check, as it did no better between like cases than predicting no change. On Si its +1/0 levels were on average 0.31 eV too low (28%), and its 0/−1 levels 0.13 eV too high (12%). On SiC those of a C adatom over a second-layer C, which may not be the measured centre, were 2.01 eV too high (62%). Against 46 measured levels of main-group defects in bulk crystals, placed in the middle of such stacks' channels, HSE06 gave a value for 43, and was 0.13 eV off on average (7% of the gap). That missed our marks, but beat predicting no change between like cases. Against 24 measured levels of transition metals placed likewise, HSE06 was 0.18 eV off on average (13% of the gap). That passed our check. Against 9 measured levels in insulators, which are less surely assigned, HSE06 gave a value for 7, and was 0.54 eV off on average (8% of the insulator's calculated gap), mostly too low. That missed our marks, but beat predicting no change between like cases. Against 36 measured valence offsets at insulators, HSE06 was 0.73 eV off on average (36% of their size), mostly too low. That missed our marks, but beat predicting no change between like cases. HSE06's isotropic hyperfine couplings were a median of 22% from 9 measured ones. That missed our marks, but beat predicting no change between like cases. No vacancy was annealed. An ionic glass can close up around an ionised one, so charge +2 may reach lower forms, which would raise its levels. In two bulk cells of amorphous IGZO, anneals gained 0.5 to 0.9 eV, though much of that may have been the glass's own ageing."], "members": [{"member": "5.6 Å into the amorphous SiO₂ from interface 2, amorphous ZrO₂ over amorphous SiO₂ (at O172, which was bonded to two Si)", "note": "In HSE06 these two charges are never the lowest together. In HSE06 these atoms have left their sites in the clean stack, by up to 1.9 Å: in charge +2 and +1, O76 and O209. The energies and levels of such a charge include that rearrangement. In HSE06's charge +2 and +1 the stack has rebonded well beyond the defect, and an atom over 5 Å away has moved by over 1 Å. Its energy and levels include that rearrangement. A cell of twice the area moves HSE06's energy of charge +2 by +0.28 eV, so the values aren't converged to better than that. In a cell of twice the area, charge +2 relaxed to other bonds, which is part of its change there.", "HSE06": 2.14, "HISS": 2.71, "TASK": 2.18, "r²SCAN": 1.53}, {"member": "4.1 Å into the amorphous SiO₂ from interface 2, amorphous ZrO₂ over amorphous SiO₂ (at O159, which was bonded to two Si)", "note": "In HSE06 these two charges are never the lowest together. A cell of twice the area moves HSE06's energy of charge +2 by -0.23 eV, so the values aren't converged to better than that.", "HSE06": 1.3, "HISS": 1.81, "TASK": 1.14}, {"member": "2.7 Å into the amorphous SiO₂ from interface 2, amorphous ZrO₂ over amorphous SiO₂ (at O42, which was bonded to two Si)", "note": "In HSE06 these two charges are never the lowest together. In HSE06's charge +2 and +1 the atoms that have moved or rebonded reach nearly or right across the cell, so that form may need its own periodic images. ", "HSE06": 2.39, "HISS": 3.04, "TASK": 1.53, "r²SCAN": 1.65}, {"member": "1.4 Å into the amorphous SiO₂ from interface 2, amorphous ZrO₂ over amorphous SiO₂ (at O62, which was bonded to two Si and one Zr)", "note": "In HSE06 these two charges are never the lowest together. In a cell of twice the area, charge −1 relaxed to other bonds, which is part of its change there.", "HSE06": 3.08, "HISS": 3.74, "TASK": 2.8, "r²SCAN": 2.38}, {"member": "0.3 Å into the amorphous SiO₂ from interface 2, amorphous ZrO₂ over amorphous SiO₂ (at O85, which was bonded to two Zr and one Si)", "note": "In HSE06 these two charges are never the lowest together. In HSE06's charge +2 the stack has rebonded well beyond the defect, and an atom over 5 Å away has moved by over 1 Å. Its energy and levels include that rearrangement.", "HSE06": 3.11, "HISS": 3.75, "TASK": 2.73, "r²SCAN": 2.41}, {"member": "0.6 Å into the amorphous ZrO₂ from interface 2, amorphous ZrO₂ over amorphous SiO₂ (at O223, which was bonded to two Zr and one Si)", "note": "In HSE06 these two charges are never the lowest together. In HSE06's charge +2 every held start rebonded, so that the defect left the site at which it was made, or spread into the glass. A level to a charge that stayed includes that rearrangement, which needn't be undone when the carrier returns. In r²SCAN charge +1 lies 1.72 eV lower, by its relaxation alone, once the defect has moved to a site nearby, which isn't counted here. In HSE06 these atoms have left their sites in the clean stack, by up to 2.3 Å: in charge 0, −1 and −2, Zr27. The energies and levels of such a charge include that rearrangement. In charge 0, −1 and −2 the atoms ended in different forms in HSE06 and r²SCAN, so part of their difference is one of structure. A cell of twice the area moves HSE06's energy of charge −1 by -0.16 eV, so the values aren't converged to better than that.", "HSE06": 2.57, "HISS": 3.19, "TASK": 2.29, "r²SCAN": 1.86}, {"member": "1.3 Å into the amorphous ZrO₂ from interface 2, amorphous ZrO₂ over amorphous SiO₂ (at O115, which was bonded to three Zr)", "note": "In HSE06 these two charges are never the lowest together. In HSE06's charge +2 every held start rebonded, so that the defect left the site at which it was made, or spread into the glass. A level to a charge that stayed includes that rearrangement, which needn't be undone when the carrier returns. In r²SCAN charge +2 lies 1.49 eV lower, by its relaxation alone, once the defect has moved to a site nearby, which isn't counted here. In charge +2 the atoms ended in different forms in HSE06 and r²SCAN, so part of their difference is one of structure.", "HSE06": 3.8, "HISS": 4.45, "TASK": 3.23, "r²SCAN": 3.06}, {"member": "2.0 Å into the amorphous ZrO₂ from interface 2, amorphous ZrO₂ over amorphous SiO₂ (at O183, which was bonded to three Zr)", "note": "In HSE06 these two charges are never the lowest together. In a cell of twice the area, charge +1 relaxed to other bonds, which is part of its change there.", "HSE06": 4.54, "HISS": 5.23, "TASK": 4.1, "r²SCAN": 3.72}, {"member": "3.0 Å into the amorphous ZrO₂ from interface 2, amorphous ZrO₂ over amorphous SiO₂ (at O89, which was bonded to four Zr)", "note": "In HSE06 these two charges are never the lowest together.", "HSE06": 4.39, "HISS": 5.07, "TASK": 4.01}, {"member": "4.0 Å into the amorphous ZrO₂ from interface 2, amorphous ZrO₂ over amorphous SiO₂ (at O103, which was bonded to three Zr)", "note": "In r²SCAN charge +2 lies 3.12 eV lower, by its relaxation alone, once the defect has moved to a site nearby, which isn't counted here. ", "HSE06": 3.52, "HISS": 4.11, "TASK": 3.09, "r²SCAN": 2.78}, {"member": "4.7 Å into the amorphous ZrO₂ from interface 2, amorphous ZrO₂ over amorphous SiO₂ (at O186, which was bonded to two Zr)", "note": "In HSE06 these two charges are never the lowest together. In HSE06's charge +2 the stack has rebonded well beyond the defect, and an atom over 5 Å away has moved by over 1 Å. Its energy and levels include that rearrangement. In HSE06's charge +2 the atoms that have moved or rebonded reach nearly or right across the cell, so that form may need its own periodic images. In HSE06 the far atoms' potential fits the model of charge +2 poorly, so its correction is less sure.", "HSE06": 4.29, "HISS": 4.91, "TASK": 4.01, "r²SCAN": 3.52}, {"member": "5.7 Å into the amorphous ZrO₂ from interface 2, amorphous ZrO₂ over amorphous SiO₂ (at O108, which was bonded to three Zr)", "HSE06": 3.52, "HISS": 4.09, "TASK": 3.14, "r²SCAN": 2.85}]}, {"quantity": "the formation energy of charge +2, in eV, with atoms exchanged with their elements and the Fermi level at the valence edge of amorphous ZrO₂"}, {"quantity": "the formation energy of charge +1, in eV, with atoms exchanged with their elements and the Fermi level at the valence edge of amorphous ZrO₂"}, {"quantity": "the formation energy of charge 0, in eV, with atoms exchanged with their elements"}, {"quantity": "the level 0/−1, in eV over the valence edge of amorphous ZrO₂", "methods_and_checks": ["Plane-wave PAW DFT, with waves that fade out about a cutoff of 510 eV and end at 561, the one k-point (¼, ¼, ¼) and 0.01 eV of Gaussian smearing. The meta-GGA r²SCAN and the screened hybrid HSE06 each relaxed all the atoms, at a fixed lattice. Each cell is a periodic stack of 200 to 350 atoms or so, and a charge's images are corrected for in a model of layered dielectrics. Each charge has the lowest form that a search found near that site with the charge kept at the defect. Where a level lies outside the stack's gap, one of its charges is only metastable, and may lie several eV over a form that gives its carrier to the bands. A layer's band edges are calculated apart, in the same functional on a k-mesh, and lined up by the potential at its inner atoms. They are the bulk material's, and lack a thin layer's confinement, though a monolayer's are those of the lone sheet. A crystal's have r²SCAN's shift from spin–orbit coupling, which nothing else has, and a glass's lie in the tails of its bands. Against 10 measured levels of dangling bonds at Si and SiC under SiO₂, HSE06 was 0.58 eV off on average (28% of the gap). That failed our check, as it did no better between like cases than predicting no change. On Si its +1/0 levels were on average 0.31 eV too low (28%), and its 0/−1 levels 0.13 eV too high (12%). On SiC those of a C adatom over a second-layer C, which may not be the measured centre, were 2.01 eV too high (62%). Against 46 measured levels of main-group defects in bulk crystals, placed in the middle of such stacks' channels, HSE06 gave a value for 43, and was 0.13 eV off on average (7% of the gap). That missed our marks, but beat predicting no change between like cases. Against 24 measured levels of transition metals placed likewise, HSE06 was 0.18 eV off on average (13% of the gap). That passed our check. Against 9 measured levels in insulators, which are less surely assigned, HSE06 gave a value for 7, and was 0.54 eV off on average (8% of the insulator's calculated gap), mostly too low. That missed our marks, but beat predicting no change between like cases. Against 36 measured valence offsets at insulators, HSE06 was 0.73 eV off on average (36% of their size), mostly too low. That missed our marks, but beat predicting no change between like cases. HSE06's isotropic hyperfine couplings were a median of 22% from 9 measured ones. That missed our marks, but beat predicting no change between like cases. No vacancy was annealed. An ionic glass can close up around an ionised one, so charge +2 may reach lower forms, which would raise its levels. In two bulk cells of amorphous IGZO, anneals gained 0.5 to 0.9 eV, though much of that may have been the glass's own ageing."], "members": [{"member": "1.4 Å into the amorphous SiO₂ from interface 2, amorphous ZrO₂ over amorphous SiO₂ (at O62, which was bonded to two Si and one Zr)", "note": "In a cell of twice the area, charge −1 relaxed to other bonds, which is part of its change there.", "HSE06": 5.17, "HISS": 5.78, "TASK": 4.58, "r²SCAN": 4.32}, {"member": "0.6 Å into the amorphous ZrO₂ from interface 2, amorphous ZrO₂ over amorphous SiO₂ (at O223, which was bonded to two Zr and one Si)", "note": "In HSE06's charge +2 every held start rebonded, so that the defect left the site at which it was made, or spread into the glass. A level to a charge that stayed includes that rearrangement, which needn't be undone when the carrier returns. In r²SCAN charge +1 lies 1.72 eV lower, by its relaxation alone, once the defect has moved to a site nearby, which isn't counted here. In HSE06 these atoms have left their sites in the clean stack, by up to 2.3 Å: in charge 0, −1 and −2, Zr27. The energies and levels of such a charge include that rearrangement. In charge 0, −1 and −2 the atoms ended in different forms in HSE06 and r²SCAN, so part of their difference is one of structure. A cell of twice the area moves HSE06's energy of charge −1 by -0.16 eV, so the values aren't converged to better than that.", "HSE06": 4.75, "HISS": 5.41, "TASK": 4.37, "r²SCAN": 3.93}, {"member": "4.0 Å into the amorphous ZrO₂ from interface 2, amorphous ZrO₂ over amorphous SiO₂ (at O103, which was bonded to three Zr)", "note": "In r²SCAN charge +2 lies 3.12 eV lower, by its relaxation alone, once the defect has moved to a site nearby, which isn't counted here. ", "HSE06": 4.77, "HISS": 5.44, "TASK": 4.32}, {"member": "5.7 Å into the amorphous ZrO₂ from interface 2, amorphous ZrO₂ over amorphous SiO₂ (at O108, which was bonded to three Zr)", "HSE06": 4.66, "HISS": 5.34, "TASK": 4.18, "r²SCAN": 3.81}], "agreement": {"margin": 0.05, "HISS against HSE06": {"on_each_member's_sign": {"agree": 4, "disagree": 0}, "on_each_pair's_order": {"agree": 5, "disagree": 0, "too_close_to_tell": 1}, "mean_difference": 0.655, "mean_absolute_difference_as_percent_of_the_mean_size": 13.5, "mean_absolute_difference_in_changes_between_members_as_percent_of_their_mean_size": 14.2}, "TASK against HSE06": {"on_each_member's_sign": {"agree": 4, "disagree": 0}, "on_each_pair's_order": {"agree": 5, "disagree": 0, "too_close_to_tell": 1}, "mean_difference": -0.475, "mean_absolute_difference_as_percent_of_the_mean_size": 9.8, "mean_absolute_difference_in_changes_between_members_as_percent_of_their_mean_size": 42.6}, "r²SCAN against HSE06": {"on_each_member's_sign": {"agree": 3, "disagree": 0}, "on_each_pair's_order": {"agree": 3, "disagree": 0}, "mean_absolute_difference_as_percent_of_the_mean_size": 17.3, "mean_absolute_difference_in_changes_between_members_as_percent_of_their_mean_size": 5.9}}}, {"quantity": "the formation energy of charge −1, in eV, with atoms exchanged with their elements and the Fermi level at the valence edge of amorphous ZrO₂"}, {"quantity": "the level −1/−2, in eV over the valence edge of amorphous ZrO₂", "methods_and_checks": ["Plane-wave PAW DFT, with waves that fade out about a cutoff of 510 eV and end at 561, the one k-point (¼, ¼, ¼) and 0.01 eV of Gaussian smearing. The meta-GGA r²SCAN and the screened hybrid HSE06 each relaxed all the atoms, at a fixed lattice. Each cell is a periodic stack of 200 to 350 atoms or so, and a charge's images are corrected for in a model of layered dielectrics. Each charge has the lowest form that a search found near that site with the charge kept at the defect. Where a level lies outside the stack's gap, one of its charges is only metastable, and may lie several eV over a form that gives its carrier to the bands. A layer's band edges are calculated apart, in the same functional on a k-mesh, and lined up by the potential at its inner atoms. They are the bulk material's, and lack a thin layer's confinement, though a monolayer's are those of the lone sheet. A crystal's have r²SCAN's shift from spin–orbit coupling, which nothing else has, and a glass's lie in the tails of its bands. Against 10 measured levels of dangling bonds at Si and SiC under SiO₂, HSE06 was 0.58 eV off on average (28% of the gap). That failed our check, as it did no better between like cases than predicting no change. On Si its +1/0 levels were on average 0.31 eV too low (28%), and its 0/−1 levels 0.13 eV too high (12%). On SiC those of a C adatom over a second-layer C, which may not be the measured centre, were 2.01 eV too high (62%). Against 46 measured levels of main-group defects in bulk crystals, placed in the middle of such stacks' channels, HSE06 gave a value for 43, and was 0.13 eV off on average (7% of the gap). That missed our marks, but beat predicting no change between like cases. Against 24 measured levels of transition metals placed likewise, HSE06 was 0.18 eV off on average (13% of the gap). That passed our check. Against 9 measured levels in insulators, which are less surely assigned, HSE06 gave a value for 7, and was 0.54 eV off on average (8% of the insulator's calculated gap), mostly too low. That missed our marks, but beat predicting no change between like cases. Against 36 measured valence offsets at insulators, HSE06 was 0.73 eV off on average (36% of their size), mostly too low. That missed our marks, but beat predicting no change between like cases. HSE06's isotropic hyperfine couplings were a median of 22% from 9 measured ones. That missed our marks, but beat predicting no change between like cases. No vacancy was annealed. An ionic glass can close up around an ionised one, so charge +2 may reach lower forms, which would raise its levels. In two bulk cells of amorphous IGZO, anneals gained 0.5 to 0.9 eV, though much of that may have been the glass's own ageing."], "members": [{"member": "0.6 Å into the amorphous ZrO₂ from interface 2, amorphous ZrO₂ over amorphous SiO₂ (at O223, which was bonded to two Zr and one Si)", "note": "In HSE06's charge +2 every held start rebonded, so that the defect left the site at which it was made, or spread into the glass. A level to a charge that stayed includes that rearrangement, which needn't be undone when the carrier returns. In r²SCAN charge +1 lies 1.72 eV lower, by its relaxation alone, once the defect has moved to a site nearby, which isn't counted here. In HSE06 these atoms have left their sites in the clean stack, by up to 2.3 Å: in charge 0, −1 and −2, Zr27. The energies and levels of such a charge include that rearrangement. In charge 0, −1 and −2 the atoms ended in different forms in HSE06 and r²SCAN, so part of their difference is one of structure. A cell of twice the area moves HSE06's energy of charge −1 by -0.16 eV, so the values aren't converged to better than that.", "HSE06": 4.95, "HISS": 5.71, "TASK": 4.2, "r²SCAN": 4.14}, {"member": "5.7 Å into the amorphous ZrO₂ from interface 2, amorphous ZrO₂ over amorphous SiO₂ (at O108, which was bonded to three Zr)", "HSE06": 4.78, "HISS": 5.5, "TASK": 4.2, "r²SCAN": 3.96}], "agreement": {"margin": 0.05, "HISS against HSE06": {"on_each_member's_sign": {"agree": 2, "disagree": 0}, "on_each_pair's_order": {"agree": 1, "disagree": 0}, "mean_difference": 0.74, "mean_absolute_difference_as_percent_of_the_mean_size": 15.2, "mean_absolute_difference_in_changes_between_members_as_percent_of_their_mean_size": 23.5}, "TASK against HSE06": {"on_each_member's_sign": {"agree": 2, "disagree": 0}, "on_each_pair's_order": {"agree": 0, "disagree": 0, "too_close_to_tell": 1}, "mean_difference": -0.665, "mean_absolute_difference_as_percent_of_the_mean_size": 13.7, "mean_absolute_difference_in_changes_between_members_as_percent_of_their_mean_size": 100.0}, "r²SCAN against HSE06": {"on_each_member's_sign": {"agree": 2, "disagree": 0}, "on_each_pair's_order": {"agree": 1, "disagree": 0}, "mean_difference": -0.815, "mean_absolute_difference_as_percent_of_the_mean_size": 16.8, "mean_absolute_difference_in_changes_between_members_as_percent_of_their_mean_size": 5.9}}}, {"quantity": "the formation energy of charge −2, in eV, with atoms exchanged with their elements and the Fermi level at the valence edge of amorphous ZrO₂"}]}